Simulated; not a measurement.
{"film": "Mo", "face": "Mo(110)", "precursor": "MoF5", "co_reactants": ["(CH3)3CNH2"], "about": "A calculated cycle of thermal atomic layer deposition (ALD), in growth on one face of the film itself, so it says nothing of nucleation on another material. Its values are calculated, and use a measurement only where they say so. The precursor and the process may never have been tried, and volatility wasn't calculated. * marks an adsorbed species, (g) a gas and (s) a solid. Formulas show which atoms are joined, and no multiple bonds.", "caveat": "In rev-vdW-DF2's tests of this slab with Cl, CO and an adatom, a finer k-mesh than the energies' moved an energy of adsorption by up to 0.03 eV (1.5%), a wider cell (where the site was the same) by 0.02 eV (0.8%), and more held layers by 0.02 eV (0.9%), where the percentages are of those energies' mean size.", "series": ["Thermal ALD on Mo(110) with (CH3)3CNH2, in which the metal's precursor changes", "Thermal ALD on Mo(110) from MoF5, in which the co-reactant changes", "Thermal ALD from MoF5 and (CH3)3CNH2, in which the film or its face changes"], "conditions": "MoF5 at 10 Pa for 2 s, then (CH3)3CNH2 at 100 Pa for 10 s, each followed by 5 s in vacuum. Single MoF5 units are in equilibrium with larger molecules, which are taken to land as such units with no barrier.", "method": {"slab": "The slab was cut from the crystal at rev-vdW-DF2's lattice (a = 3.149 Å), and is 6.7 Å thick, with its lowest 50% of atoms held.", "dft": "Plane-wave PAW DFT in our DFT code. Each adsorbed fragment and each step was calculated alone on a slab about 11 to 14 Å wide. Learned potentials proposed poses and paths, and rev-vdW-DF2 gave the structures and the adsorbates' harmonic vibrations. r²SCAN+rVV10, optB88-vdW and RPBE are single points on those. optB88-vdW is close kin to rev-vdW-DF2, so their agreement shows little. RPBE has no dispersion, and can leave a molecule unbound on those structures, which acts as a false barrier to its landing, so its kinetics means little for bulky precursors.", "network": "The steps were listed by rule: the loss of each ligand, the scissions of small fragments, chosen transfers of H and of ligands, and the ways to volatile products. A step outside that list may be faster. A metal complex or silane that any of our cycles doses is taken only in the pose in which it lands, even where a step makes it on the face. Some have a form that is lower by 0.2 to about 2 eV, so such a step can be far too slow. A larger ligand breaks down only by the one or two routes that a rough search with the learned potential PET-MAD found easiest, and takes H in one order. That choice matters: for one Ru precursor, adding other cycles' carbon fragments cut the growth 7 to 600 times, and the precursor's own deposition thousands of times.", "rates": "Harmonic transition-state theory, on the adsorbates' own modes less a saddle's lowest, with those under 50 cm⁻¹ raised to that, and ideal gases with their full entropy. There's no tunnelling, and equivalent paths count once. Diffusion and a molecule's landing in its adsorbed state are assumed to have no barrier. An atom joins or leaves a solid, with no barrier, as a bare adatom. On a flat face a lone one usually lies well above the solid, so the last ligand may leave more easily at a real step or island. A metal atom can also do so with one of the face's O, as at a kink, and in a further run with one halogen. Either can give etching, which may or may not be real. Where DFT's layers of a compound film's own elements, or of Al or Zn, gather into islands, atoms also pass straight between those and the solids, which can speed etching as well as growth, though a step's values are a lone adatom's. Other atoms first have to leave theirs.", "simulation": "Our own mean-field rate equations, with 15 sites a nm² and nothing fitted to measurements, ran from the clean face for up to 100 cycles. Residues can go on building up for thousands, so even a growth that isn't marked as still changing may later fall, or stop. By-products never return, one with a metal, Si or B but no C or H leaves no faster than its vapour pressure in that functional allows (where it isn't also a reactant, and the calculated solids and 100 Pa of O2 can make it up; RPBE's is often many powers of ten above the others', and can give false etching), and the face keeps its structure. In a cycle, residues stay on top and block the face, and a solid that their chemical potentials favour is only noted. The precursor was also run by itself, on the steps that all its cycles on this face share, and once more with its metal's carbides, nitrides, oxides and phosphides free to grow and one atomic layer of the film within reach. Any carbon of its own can also become graphite, with no barrier, in a third such run, and in no other. In those three its own O, and its N except on a nitride, are crowded as its other fragments are. No other solid has a surface of its own, so the model can miss the growth of an oxide that ends a real window. The cycles ended sooner only where they repeated exactly, or were very slow to integrate. Any others are marked as still changing if their deposit varied by over 5% plus 0.005 atoms a nm² in the last 30, unless they swing. A swing's mean can depend on the time steps. Bare foreign adatoms that are under 1e-20 a site name no solid, unless the face also holds islands of them, or bare carbon chains.", "crowding": "A fragment's binding weakens as in DFT's layers of it, or of one with the same two or more atoms other than H, and steeply beyond the densest, which a small cell can make too sharp for a large ligand. Any other, and NH3, is raised by the layer's spreading pressure times its van der Waals footprint, and if it's volatile by at most its binding. Any attraction in DFT's layers is left out, unless single atoms gather into islands. A gas with a calculated vapour pressure counts as volatile above 1e-4 Pa, a sharp switch that can itself start or stop the growth. Only this cycle's own layers lend their curves, so another cycle on this face may crowd the same fragment differently. A molecule that may lie on top of the layer takes almost no room, so one that evaporates slowly can pile up past a layer. A metal complex's saddle is raised as its reactants are, and any other by the mean of its two sides. There are no hydrogen bonds between unlike species, so NH3 and H2O are hindered too much. In 5678 of our rev-vdW-DF2 calculations of a fragment or a saddle in a layer of another, made after this rule was chosen, the mean rise was 0.52 eV, and 0.80 eV by this rule, whose mean error was 0.50 eV (77% of the rises' mean size). 40% of those layers were of O, CO, Cl or F, and 75% on pure metals. A full layer can jam, since a step's products need their whole size in it, which can give a false lack of growth. Growth can be very sensitive to those sizes: making one residue 7% smaller cut one cycle's a hundredfold, and giving fragments that differ only in H their own sizes, in place of one, moved some onsets by over 200 K, in several functionals alike. The model also assumes that H crowds only H, that bare metal atoms crowd only each other, that a co-reactant's own O, N, halogen, Si, B, Al or Zn species crowd only each other (but for O beside a halide or oxide precursor), and that all the rest crowd each other. In DFT's layers those groups do crowd each other. The assumption stands in for a real layer's defects and for reactions on top of it, so the groups' amounts can add up to more than a real face holds. One further run has a single group. Where a layer was calculated in two cells, and its lone fragment binds more strongly in the wider one than in the narrower, that gain is left out, as is any smaller repulsion."}, "checks_against_measurements": ["This model missed our pass mark against published processes (70% of each outcome right, and temperatures within 50 K, better than guessing their median and 75% in order). So did an earlier version, whose cases guided its changes. It ran at its own doses, on flat faces, and is fitted to no case, but wasn't built blind to any. Growth counted, self-limited or not, at any temperature that the paper tried, unless one foreign solid stayed favoured. The figures are rev-vdW-DF2's. Its new cases are too few for a pass. Of 6 processes that grew the metal, it grew it in 3, but all of those are just old cases with one more dose. In 6 that grew an oxide or a nitride, it grew no metal, but nothing else either. For 7 precursors, its temperatures of decomposition were a mean 219 K from the published ones (42% of the absolute temperature; +162 K with its sign), or 120 K (23%; +40 K) if their carbon can become graphite, against 85 K for guessing their median. Many of the published ones are only upper bounds, and one is disputed. On the old cases, which are no test of the changes, it grew the metal in 19 of the 24 that did (RPBE in 4, and rev-vdW-DF2 in 2 if every adsorbate crowds every other), and wrongly in 3 of the 11 that didn't. It was off by 78 K (16%; +58 K) in 18 lowest reported temperatures of growth, against 47 K for guessing, and by 267 K (50%; +255 K) in 8 of decomposition, or 126 K (24%; +37 K) with graphite, against 86 K. Temperatures outside 50 to 650 °C count as those ends, and without graphite 9 of the 15 precursors didn't decompose below 650 °C. Most of the processes that grew the metal burn the ligands of Ru, Rh or Ir, and none confirms the model's growth from a chloride, or of a silicide or an aluminide.", "Against the tabulated enthalpies of 26 whole reactions of 12 precursors (halides, carbonyls and RuO₄), for each molecule of precursor, the mean absolute error was 1.57 eV (47% of the mean size) in rev-vdW-DF2, 1.59 (47%) in r²SCAN+rVV10, 1.94 (57%) in optB88-vdW and 1.76 (52%) in RPBE. Every one was too far uphill in every method, so the methods' spread doesn't show this error. VASP repeated three of them in all but RPBE, and was a further 0.05 to 0.36 eV uphill (2% to 13% of the error). In rev-vdW-DF2, 93 differences between them of over 0.3 eV (5.1 on average) were 15% off, and 95% had the right sign. So rev-vdW-DF2 missed our pass mark (0.5 eV and 15%). For 3 that burn two precursors' ligands, the mean absolute error was 5.53 eV (8.9% of the mean size) in rev-vdW-DF2, 4.46 (7.1%) in r²SCAN+rVV10, 5.67 (9.1%) in optB88-vdW and 4.88 (7.8%) in RPBE. So rev-vdW-DF2 missed our pass mark (the same).", "Against 15 barriers of small molecules on Ru, Rh, Ir and NiAl, derived from measurements (three are those of functionals that match molecular beams, one of them RPBE), the mean absolute error was 0.41 eV (46% of the mean size) in rev-vdW-DF2, 0.50 (55%) in r²SCAN+rVV10, 0.35 (39%) in optB88-vdW and 0.16 (18%) in RPBE. On average rev-vdW-DF2 put the 7 from the gas 0.56 eV (77%) too low, the 5 splittings on the surface 0.29 eV (31%) too low and the 3 recombinations 0.28 eV (22%) too high. In rev-vdW-DF2, 29 differences between them of over 0.2 eV (0.87 on average) were 58% off, and 86% had the right sign. So rev-vdW-DF2 missed our pass mark (0.2 eV and 25%, with differences under 50% off and 85% right in sign). RPBE met it. Trends between faces are barely tested. No measured case had a halogen, a precursor or a large ligand, or was on Mo or a silicide.", "Against 9 binding energies of H, O and small molecules on Ru, Rh and Ir, derived from measurements, the mean absolute error was 0.33 eV (29% of the mean size) in rev-vdW-DF2, 0.49 (43%) in r²SCAN+rVV10, 0.33 (29%) in optB88-vdW and 0.29 (25%) in RPBE. In rev-vdW-DF2, all of them were too strong. RPBE's error is mostly that of NH₃ and two alkanes, which it binds too weakly or not at all. In rev-vdW-DF2, 7 differences between them of over 0.2 eV (0.61 on average) were 25% off, and 100% had the right sign. So rev-vdW-DF2 missed our pass mark (0.2 eV and 25%, with differences under 50% off and 85% right in sign). Trends between faces are barely tested. No measured case had a halogen, a precursor or a large ligand, or was on Mo or a compound."], "this_network": {"fragments": 82, "steps": {"with a saddle": 117, "with no saddle on their lowest proposed path": 1, "with an estimated top": 3, "dropped, since a fragment of theirs falls apart by itself": 2}, "layers": 12}, "how_steps_are_given": "Each functional's list is the reaction energy and the barrier (electronic, in eV), and log10 of the rate constant per second at 200, 300 and 400 °C. All are for the bare face, and count from reactants that lie apart, so crowding changes them. A rate is the constant times each reactant's coverage, and a landing's is for one site at its dose's pressure. The bonds and the prefactor are rev-vdW-DF2's, and the prefactor goes with the electronic barrier at 300 °C. The lists of fastest steps rank only scissions, chosen transfers and desorption, and not additions or most other reverse steps, which may be faster.", "cycle": {"simulation": "rev-vdW-DF2's at 400 °C", "outcome": "no growth of Mo", "route": "A closed route for one unit of film, which doesn't run at any useful rate. It's pieced together from the commonest steps in any of that simulation's cycles, with a preference for taking up a co-reactant and for ordinary by-products.", "net": {"reaction": "MoF5(g) + 5/3 (CH3)3CNH2(g) → Mo(s) + 5/3 CH3C(CH2)CH3(g) + 5/6 N2(g) + 5 HF(g)", "electronic energy, and free energy at 200, 300 and 400 °C with each gas at 1 bar, in eV": {"rev-vdW-DF2": [3.18, -0.33, -0.99, -1.65], "r²SCAN+rVV10": [3.79, 0.28, -0.38, -1.04], "optB88-vdW": [3.43, -0.08, -0.74, -1.4], "RPBE": [2.59, -0.92, -1.58, -2.24]}, "agreement": "The functionals agree on the sign at 300 °C, where they differ by up to 1.20 eV, or 130% of its mean size.", "by_other_methods": {"about": "Enthalpy at 298 K, partly from measurement. The gases and the solid's free atoms are in each method, in Gaussians, with rev-vdW-DF2's vibrations. The atoms condense by their elements' measured enthalpies of sublimation (CRC Handbook, 2000), and a compound forms from its elements in rev-vdW-DF2. It has no spin–orbit coupling, whose lowering of a heavy atom would put deposition further downhill. No rate or simulation uses it. Against the tabulated enthalpies of 12 reductions of gaseous halides and oxides by H₂, the mean absolute error was 0.46 eV (20% of the mean size) in ωB97M-V, 0.55 (23%) in ωB97M(2) and 0.35 (15%) in CCSD(T). So ωB97M-V missed our pass mark (0.5 eV and 15%). On the 26 reactions by which the slabs' methods were checked, the mean absolute error was 0.72 eV (21% of the mean size) in ωB97M-V, 0.85 (25%) in ωB97M(2) and 0.32 (9.4%) in CCSD(T). On the 3 that burn ligands, the mean absolute error was 1.68 eV (2.7% of the mean size) in ωB97M-V, 1.68 (2.7%) in ωB97M(2) and 0.32 (2.1%) in CCSD(T) (on the 1 that gave a value). No scored case had Rh or Ir.", "enthalpy_at_25_°C_eV": {"CCSD(T)": 0.75, "ωB97M-V": 1.41, "ωB97M(2)": 1.51}}}, "doses": [{"dose": "MoF5", "sum": "MoF5(g) → Mo(s) + 5 F*", "steps": [{"step": "MoF5(g) → MoF5*", "rev-vdW-DF2": [-4.0, 0.0, 3.8, 3.7, 3.7], "r²SCAN+rVV10": [-4.52, 0.0, 3.6, 3.7, 3.7], "optB88-vdW": [-4.08, 0.0, 3.8, 3.7, 3.7], "RPBE": [-2.62, 0.0, 3.8, 3.7, 3.7]}, {"step": "MoF5* → MoF4* + F*, with no saddle by assumption", "note": "Many starts of MoF5* fell apart as they relaxed on the learned potential PET-MAD, so the simulation lets it split and rejoin with no saddle, beside any path that has one. DFT didn't test that.", "reaction_energy_eV": {"rev-vdW-DF2": -0.63, "r²SCAN+rVV10": -0.6, "optB88-vdW": -0.64, "RPBE": -0.44}}, {"step": "MoF4* → MoF3* + F*", "rev-vdW-DF2": [-0.1, 0.51, 7.5, 8.5, 9.1], "r²SCAN+rVV10": [-0.07, 0.53, 7.3, 8.3, 9.0], "optB88-vdW": [-0.1, 0.49, 7.7, 8.6, 9.3], "RPBE": [-0.23, 0.56, 7.0, 8.0, 8.7], "bonds_at_the_saddle": "Mo–F 2.97 Å", "log10_prefactor": 12.9}, {"step": "MoF3* → MoF2* + F*", "rev-vdW-DF2": [-0.44, 0.35, 9.0, 9.7, 10.1], "r²SCAN+rVV10": [-0.51, 0.34, 9.2, 9.8, 10.2], "optB88-vdW": [-0.47, 0.33, 9.2, 9.8, 10.3], "RPBE": [-0.25, 0.53, 7.1, 8.1, 8.8], "bonds_at_the_saddle": "Mo–F 2.26 Å", "log10_prefactor": 12.8}, {"step": "MoF2* → MoF* + F*", "rev-vdW-DF2": [0.3, 0.93, 4.0, 5.7, 6.9], "r²SCAN+rVV10": [0.25, 0.94, 3.9, 5.6, 6.8], "optB88-vdW": [0.3, 0.93, 4.0, 5.7, 7.0], "RPBE": [0.15, 0.79, 5.5, 6.9, 8.0], "bonds_at_the_saddle": "Mo–F 2.29 Å", "log10_prefactor": 13.9}, {"step": "MoF* → Mo* + F*", "rev-vdW-DF2": [0.16, 0.58, 6.5, 7.6, 8.3], "r²SCAN+rVV10": [0.12, 0.62, 6.1, 7.2, 8.0], "optB88-vdW": [0.13, 0.55, 6.8, 7.8, 8.5], "RPBE": [0.41, 0.72, 5.0, 6.3, 7.3], "bonds_at_the_saddle": "Mo–F 2.80 Å", "log10_prefactor": 12.7}, {"step": "Mo* → Mo(s)", "reaction_energy_eV": {"rev-vdW-DF2": -1.12, "r²SCAN+rVV10": -1.18, "optB88-vdW": -1.03, "RPBE": -0.99}}]}, {"dose": "(CH3)3CNH2", "sum": "5/3 (CH3)3CNH2(g) + 5 F* → 5/3 CH3C(CH2)CH3(g) + 5/6 N2(g) + 5 HF(g)", "steps": [{"step": "(CH3)3CNH2(g) → (CH3)3CNH2*", "times": "5/3", "rev-vdW-DF2": [-1.34, 0.0, 5.0, 4.9, 4.9], "r²SCAN+rVV10": [-1.49, 0.0, 5.0, 4.9, 4.9], "optB88-vdW": [-1.4, 0.0, 5.0, 4.9, 4.9], "RPBE": [-0.36, 0.0, 4.2, 3.8, 3.5]}, {"step": "(CH3)3CNH2* → (CH3)3CNH* + H*", "times": "5/3", "rev-vdW-DF2": [-0.88, 0.67, 7.3, 8.3, 8.9], "r²SCAN+rVV10": [-0.97, 0.68, 7.2, 8.2, 8.9], "optB88-vdW": [-0.83, 0.75, 6.5, 7.6, 8.4], "RPBE": [-0.57, 0.92, 4.7, 6.1, 7.1], "bonds_at_the_saddle": "N–H 1.34 Å", "log10_prefactor": 14.2}, {"step": "(CH3)3CNH* → (CH3)3CN* + H*", "times": "5/3", "rev-vdW-DF2": [-1.12, 0.32, 11.5, 11.9, 12.1], "r²SCAN+rVV10": [-1.22, 0.32, 11.5, 11.9, 12.1], "optB88-vdW": [-1.13, 0.36, 11.1, 11.5, 11.8], "RPBE": [-1.04, 0.35, 11.2, 11.6, 11.9], "bonds_at_the_saddle": "N–H 1.27 Å", "log10_prefactor": 14.6}, {"step": "(CH3)3CN* → CH3C(CH2)(CH3)N* + H*", "times": "5/3", "rev-vdW-DF2": [-0.26, 0.86, 5.0, 6.4, 7.3], "r²SCAN+rVV10": [-0.32, 0.9, 4.6, 6.0, 7.0], "optB88-vdW": [-0.15, 0.95, 4.1, 5.6, 6.7], "RPBE": [-0.01, 1.01, 3.5, 5.1, 6.2], "bonds_at_the_saddle": "C–H 1.56 Å", "log10_prefactor": 14.0}, {"step": "CH3C(CH2)(CH3)N* → CH3C(CH2)CH3* + N*", "times": "5/3", "rev-vdW-DF2": [-0.36, 0.66, 6.8, 8.0, 8.8], "r²SCAN+rVV10": [-0.44, 0.67, 6.7, 7.9, 8.7], "optB88-vdW": [-0.36, 0.67, 6.8, 7.9, 8.8], "RPBE": [-0.37, 0.68, 6.7, 7.8, 8.7], "bonds_at_the_saddle": "C–N 2.00 Å", "log10_prefactor": 13.8}, {"step": "CH3C(CH2)CH3* → CH3C(CH2)CH3(g)", "times": "5/3", "rev-vdW-DF2": [1.6, 1.6, 0.5, 3.5, 5.5], "r²SCAN+rVV10": [1.81, 1.81, -1.8, 1.6, 3.9], "optB88-vdW": [1.51, 1.51, 1.4, 4.2, 6.2], "RPBE": [0.38, 0.38, 13.0, 13.1, 13.1], "log10_prefactor": 17.5}, {"step": "F* + H* → HF*", "times": "5", "rev-vdW-DF2": [1.68, 1.78, -4.8, -1.6, 0.7], "r²SCAN+rVV10": [1.88, 1.99, -7.1, -3.4, -0.9], "optB88-vdW": [1.73, 1.84, -5.5, -2.2, 0.2], "RPBE": [1.46, 1.62, -3.2, -0.2, 1.9], "bonds_at_the_saddle": "F–H 1.16 Å", "log10_prefactor": 14.1}, {"step": "HF* → HF(g)", "times": "5", "rev-vdW-DF2": [0.32, 0.32, 10.9, 11.4, 11.7], "r²SCAN+rVV10": [0.41, 0.41, 9.9, 10.6, 11.0], "optB88-vdW": [0.32, 0.32, 10.8, 11.3, 11.6], "RPBE": [0.05, 0.05, 13.0, 13.1, 13.1], "log10_prefactor": 14.2}, {"step": "2 N* → N2*", "times": "5/6", "rev-vdW-DF2": [1.97, 2.59, -13.7, -8.9, -5.6], "r²SCAN+rVV10": [2.1, 2.78, -15.8, -10.7, -7.0], "optB88-vdW": [2.07, 2.63, -14.1, -9.3, -5.8], "RPBE": [2.01, 2.6, -13.8, -9.0, -5.6], "bonds_at_the_saddle": "N–N 1.82 Å", "log10_prefactor": 13.8}, {"step": "N2* → N2(g)", "times": "5/6", "rev-vdW-DF2": [1.61, 1.61, -0.6, 2.4, 4.4], "r²SCAN+rVV10": [1.8, 1.8, -2.6, 0.7, 3.0], "optB88-vdW": [1.5, 1.5, 0.6, 3.3, 5.2], "RPBE": [0.78, 0.78, 8.3, 9.7, 10.6], "log10_prefactor": 16.5}]}]}, "competing_reactions": {"fastest_steps_of_each_reactant_and_ligand": {"MoF5*": [{"step": "MoF5* → MoF4* + F*", "rev-vdW-DF2": [-0.63, 0.09, 11.3, 11.4, 11.6], "r²SCAN+rVV10": [-0.6, 0.08, 11.4, 11.6, 11.7], "optB88-vdW": [-0.64, 0.09, 11.3, 11.5, 11.6], "RPBE": [-0.44, 0.13, 10.9, 11.1, 11.3], "bonds_at_the_saddle": "Mo–F 2.15 Å", "log10_prefactor": 12.3}, {"step": "MoF5* → MoF5(g)", "rev-vdW-DF2": [4.0, 4.0, -23.3, -16.0, -11.0], "r²SCAN+rVV10": [4.52, 4.52, -28.8, -20.6, -14.8], "optB88-vdW": [4.08, 4.08, -24.1, -16.7, -11.6], "RPBE": [2.62, 2.62, -8.6, -3.9, -0.6], "log10_prefactor": 19.2}], "(CH3)3CNH2*": [{"step": "(CH3)3CNH2* → (CH3)3CNH* + H*", "values": "as above"}, {"step": "(CH3)3CNH2* → CH3C(CH2)(CH3)NH2* + H*", "rev-vdW-DF2": [-0.56, 0.64, 6.9, 7.8, 8.5], "r²SCAN+rVV10": [-0.65, 0.66, 6.7, 7.7, 8.3], "optB88-vdW": [-0.47, 0.72, 6.0, 7.1, 7.9], "RPBE": [-0.25, 0.87, 4.5, 5.8, 6.8], "bonds_at_the_saddle": "C–H 1.54 Å", "log10_prefactor": 13.4}, {"step": "(CH3)3CNH2* → (CH3)3CNH2(g)", "rev-vdW-DF2": [1.34, 1.34, 3.3, 5.6, 7.2], "r²SCAN+rVV10": [1.49, 1.49, 1.7, 4.3, 6.1], "optB88-vdW": [1.4, 1.4, 2.7, 5.1, 6.8], "RPBE": [0.36, 0.36, 13.0, 13.1, 13.1], "log10_prefactor": 17.4}]}, "the_precursor_alone": {"about": "One dose and purge of the precursor on the clean face at 400 °C, in rev-vdW-DF2's simulation.", "gases_given_off_less_taken_up_per_nm2": {"MoF5(g)": -5.7, "MoF4(g)": 1.6, "MoF6(g)": 1.3}, "left_on_each_nm2": {"F*": 14}, "doubt": "For its gases to leave at 400 °C, the model's crowding has to weaken their binding: MoF4's by at least 1.6 eV. On a real face they may stay, or react in another way.", "one_of_its_routes": "MoF5(g) → 1/2 MoF6(g) + 1/2 MoF4(g)", "steps": [{"step": "MoF5(g) → MoF5*", "values": "as above"}, {"step": "MoF5* → MoF4* + F*, with no saddle by assumption", "times": "1/2", "values": "as above"}, {"step": "MoF5* + F* → MoF6*", "times": "1/2", "rev-vdW-DF2": [1.88, -13.0, -8.2, -4.9], "r²SCAN+rVV10": [1.93, -12.4, -7.8, -4.5], "optB88-vdW": [1.82, -11.8, -7.3, -4.1], "RPBE": [1.62, 1.92, -6.4, -2.8, -0.3], "bonds_at_the_saddle": "Mo–F 3.35 Å", "log10_prefactor": 14.0}, {"step": "MoF6* → MoF6(g)", "times": "1/2", "rev-vdW-DF2": [2.59, 2.59, -11.7, -7.1, -3.8], "r²SCAN+rVV10": [3.37, 3.37, -20.0, -13.9, -9.7], "optB88-vdW": [2.81, 2.81, -14.0, -8.9, -5.4], "RPBE": [1.46, 1.46, 0.3, 2.9, 4.6], "log10_prefactor": 15.7}, {"step": "MoF4* → MoF4(g)", "times": "1/2", "rev-vdW-DF2": [4.34, 4.34, -26.1, -18.2, -12.7], "r²SCAN+rVV10": [4.5, 4.5, -27.8, -19.6, -13.9], "optB88-vdW": [4.35, 4.35, -26.2, -18.3, -12.8], "RPBE": [2.77, 2.77, -9.4, -4.5, -1.0], "log10_prefactor": 19.9}]}, "by_thermodynamics": {"about": "Each reactant's most favourable overall reaction by itself or with the film, whatever its rate, among the calculated solids and this network's gases, by rev-vdW-DF2's free energy at 300 °C.", "MoF5": {"reaction": "MoF5(g) → 1/6 Mo(s) + 5/6 MoF6(g)", "electronic energy, and free energy at 200, 300 and 400 °C with each gas at 1 bar, in eV": {"rev-vdW-DF2": [-0.58, -0.21, -0.13, -0.06], "r²SCAN+rVV10": [-0.43, -0.06, 0.01, 0.08], "optB88-vdW": [-0.53, -0.16, -0.09, -0.02], "RPBE": [-0.28, 0.09, 0.17, 0.24]}, "agreement": "The functionals disagree on the sign at 300 °C, where they differ by up to 0.30 eV."}, "(CH3)3CNH2": {"reaction": "10 Mo(s) + (CH3)3CNH2(g) → 4 Mo2C(s) + Mo2N(s) + 11/2 H2(g)", "electronic energy, and free energy at 200, 300 and 400 °C with each gas at 1 bar, in eV": {"rev-vdW-DF2": [-1.01, -4.74, -5.25, -5.78], "r²SCAN+rVV10": [-0.18, -3.91, -4.42, -4.95], "optB88-vdW": [-0.9, -4.63, -5.13, -5.66], "RPBE": [0.59, -3.14, -3.65, -4.18]}, "agreement": "The functionals agree on the sign at 300 °C, where they differ by up to 1.60 eV, or 35% of its mean size."}}, "decomposition_in_the_gas": {"method": "Single points in Gaussian bases in our DFT code, on PBE0-D3(BJ) structures, for the single steps that a search with the learned potential OrbMol-v2 found likeliest. Saddles have transition-state theory's rates, and bonds that break without one a ceiling, from rejoining at every collision. The rates are for 10 Pa of the vapour in 100 Pa of N2, and are forward ones alone, so less is lost where the products rejoin. Surfaces, chains and routes of several steps aren't counted, and can be far faster. Against 5 measured rates of silanes' and aluminium alkyls' eliminations at high pressure, the rates were off by a mean factor of 18.1 in ωB97M-V, 19.8 in PBE0-D3(BJ) and 86.0 in r²SCAN-D4. As free-energy barriers, in ωB97M-V, 8 differences between them of over 0.2 eV (0.68 on average) were 29% off, and 100% had the right sign. So ωB97M-V missed our pass mark (tenfold, with differences under 50% off and 85% right in sign). No transition metal's rate was checked, nor the slowing at low pressure. These rates aren't in the simulation.", "MoF5": {"fastest_at_400_°C": "MoF5 → MoF4 + F", "log10 of a ceiling on the calculated channels' forward rate per second at 200, 300 and 400 °C": {"ωB97M-V": [-25.5, -18.1, -12.9], "PBE0-D3(BJ)": [-25.1, -17.8, -12.7], "r²SCAN-D4": [-29.7, -21.5, -15.8], "ωB97M(2)": [-26.7, -18.9, -13.6], "CCSD(T)": [-25.3, -17.9, -12.8]}, "notes_on_the_results": {"doubts": ["The splitting of Mo2F10 or Mo3F15 isn't counted as decomposition. In ωB97M-V, 0.483% of the formula units in 10 Pa are single MoF5 at 100 °C, and 100% at 400 °C. The total lacks their reactions with each other, and the oligomers' own channels."]}}, "(CH3)3CNH2": {"fastest_at_400_°C": "(CH3)3CNH2 → CH3C(CH3)NH2 + CH3", "log10 of a ceiling on the calculated channels' forward rate per second at 200, 300 and 400 °C": {"ωB97M-V": [-17.9, -11.6, -7.0], "PBE0-D3(BJ)": [-16.1, -9.9, -5.6], "r²SCAN-D4": [-13.8, -7.9, -3.9], "ωB97M(2)": [-18.6, -12.3, -7.6], "CCSD(T)": [-18.3, -11.8, -7.1]}}}}, "simulated_growth": {"about": "Simulated every 25 °C. Growth is the metal's atoms a nm² in the last cycle, and counts from 0.15. It's unlimited, as in chemical vapour deposition, if it's over 30 or if a dose of the precursor by itself still deposits over a quarter as much after 200 to 1,900 s of it, on the shared steps, which lack any traps or routes that this cycle's add. That deposit may then still be changing, by tenfold or more. What one reactant deposits otherwise is named at about that share, and etching is a net loss of the metal. Such rates assume an endless supply of gas. Self-limited growth needn't be saturated, since the cycle may clear the residues that stop a reactant by itself. A window is where growth is self-limited, the metal's share of the deposit is within 9 at.% of the film's, the precursor doesn't go on depositing with its residues, and no foreign solid is named. One is named only if it's favoured at the end of every dose (in unlimited growth, of the precursor's), among the elements and the incomplete set of compounds, nearly all binary, that were calculated. The face also has to hold over one atom a nm² of each of its foreign elements, even if only in whole ligands, so a solid may be favoured within a window too. Of several, the one that gains most for each of its atoms is named, though another may be more stable. All four functionals put every checked deposition from a halide, a carbonyl or RuO4 too far uphill, by about half of its enthalpy's mean size, so a lack of growth, or etching, may be false even where they agree.", "doubt": "MoF4 leaves as fast as its vapour pressure in the model allows at 100 °C in rev-vdW-DF2; 175 to 225 °C in r²SCAN+rVV10; 150 to 175 °C in optB88-vdW. That rate is an upper bound, and the pressure can be several powers of ten off, so any etching, onset or end of growth there is unsure. Up to 400 °C the film is etched as MoF4 in only some functionals (350 to 400 °C in RPBE), so that may be their error.", "rev-vdW-DF2": {"outcomes": {"50 to 550 °C": "no growth of Mo", "575 to 650 °C": "no growth of Mo, with solid C favoured"}, "°C": [100, 150, 200, 250, 300, 350, 400], "Mo in a cycle": [0, 0, 0, 0, 0, 0, 0], "Mo from the precursor alone": [0, 0, 0, 0, 0, 0, 0], "at_400_°C_where_the_cycles_give_no_growth": {"left_on_each_nm2": {"F*": 14}}}, "r²SCAN+rVV10": {"outcomes": {"50 to 150 °C": "no growth of Mo", "175 to 225 °C": "unlimited growth", "250 to 400 °C": "no growth of Mo, with solid MoF3 favoured", "425 to 650 °C": "no growth of Mo"}, "°C": [100, 150, 200, 250, 300, 350, 400], "Mo in a cycle": [0, 0.098, 0.7, 0, 0, 0, 0], "Mo from the precursor alone": [0.011, 0.073, 0.73, 0, 0, 0, 0], "at_150_°C_where_the_cycles_give_no_growth": {"left_on_each_nm2": {"F*": 9.7, "MoF5*": 1.2, "MoF4*": 0.13}, "most_limiting_step": "MoF5* + F* → MoF6*, in the dose and purge of MoF5. Made ten times faster both ways, it raises the growth a few cycles later from 0.098 to 0.62, the most of 5 tried that pile up no residue. Over the last 20 of 200 more cycles the mean growth is 0.62 with that haste, and 0.098 without."}}, "optB88-vdW": {"outcomes": {"50 to 125 °C": "no growth of Mo", "150 °C": "unlimited growth", "175 °C": "no growth of Mo", "200 to 400 °C": "no growth of Mo, with solid MoF3 favoured", "425 to 525 °C": "no growth of Mo", "550 °C": "no growth of Mo, with solid MoC favoured", "575 to 650 °C": "no growth of Mo, with solid C favoured"}, "°C": [100, 150, 200, 250, 300, 350, 400], "Mo in a cycle": [0.011, 0.27, 0, 0, 0, 0, 0], "Mo from the precursor alone": [0.021, 0.23, 0, 0, 0, 0, 0], "still_changing_in_the_last_cycle": "625 °C", "at_125_°C_where_the_cycles_give_no_growth": {"left_on_each_nm2": {"F*": 8.7, "MoF4*": 0.79, "MoF5*": 0.59, "MoF3*": 0.071}, "most_limiting_step": "MoF5* + F* → MoF6*, in the dose and purge of MoF5. Made ten times faster both ways, it raises the growth a few cycles later from 0.091 to 0.49, the most of 5 tried that pile up no residue. Over the last 20 of 200 more cycles the mean growth is 0.49 with that haste, and 0.091 without."}}, "RPBE": {"outcomes": {"50 to 325 °C": "no growth of Mo", "350 to 500 °C": "etching", "525 to 650 °C": "etching, with solid Mo2C favoured"}, "°C": [100, 150, 200, 250, 300, 350, 400], "Mo in a cycle": [0, 0, 0, 0, 0, -0.62, -0.5], "Mo from the precursor alone": [0, 0, 0, 0, 0, 0, -0.5], "still_changing_in_the_last_cycle": "525 to 575 and 650 °C", "at_325_°C_where_the_cycles_give_no_growth": {"left_on_each_nm2": {"F*": 14}}}, "rev-vdW-DF2, if every adsorbate crowds every other": {"50 to 550 °C": "no growth of Mo", "575 to 650 °C": "no growth of Mo, with solid MoC favoured"}, "rev-vdW-DF2, if a metal atom can join or leave the film with one halogen, as at a kink": {"50 to 475 °C": "no growth of Mo", "500 to 575 °C": "no growth of Mo, with solid MoC favoured", "600 to 650 °C": "no growth of Mo, with solid C favoured"}}, "one_simulated_cycle": {"about": "Cycle 19 of rev-vdW-DF2's simulation at 400 °C, on each nm². Only the largest amounts are given.", "doses": [{"dose": "MoF5", "gases_given_off_less_taken_up": {"MoF5(g)": -2.5, "MoF4(g)": 1.3, "MoF6(g)": 1.3}, "left_after_its_purge": {"F*": 14}}, {"dose": "(CH3)3CNH2", "gases_given_off_less_taken_up": {}, "left_after_its_purge": {"F*": 14}}]}, "simulated_window_up_to_400_°C": {"rev-vdW-DF2": "none", "r²SCAN+rVV10": "none", "optB88-vdW": "none", "RPBE": "none", "agreement": "No functional has one.", "rev-vdW-DF2, if every adsorbate crowds every other": "none", "rev-vdW-DF2, if a metal atom can join or leave the film with one halogen, as at a kink": "none"}}